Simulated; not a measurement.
{"formula": "FeAsO4", "space_group": "P2_1/c", "property": "lattice thermal conductivity", "of": {"temperature_K": 300}, "method": {"name": "the phonons' Boltzmann equation with three-phonon, four-phonon and isotope scattering but none by spins, and wave-like tunnelling between branches, on forces from r²SCAN+U", "program": "The DFT code, phono3py 4.13 and FourPhonon 1.3, with our own scripts for the force constants", "known_error": "In our test of r²SCAN near 300 K on 44 crystals that are bonded in three dimensions, it lay typically 13% above single crystals' measured values and 50% above polycrystals', and one in ten was off by a factor of 2. None of those was a metal or a magnet, or held hydrogen."}, "notes": ["The conductivity is a mean over directions, for the perfect lattice as it is at 0 K, whether or not that survives to this temperature.", "The force constants were fitted to the forces in 70 randomly displaced supercells, with Born charges found by perturbation theory with PBEsol+U, on the crystal as relaxed in that, with a U of 3.5 eV on Fe.", "The forces are those of the antiferromagnetic state that was calculated, at 0 K. Heat that the spins carry is left out, and so is their scattering of phonons. That scattering would lower the lattice's part, above all where the spins are disordered. In our test at 300 K, MnF₂, MnO and MnTe, and NiO and Fe₂O₃ with a U, came out at 0.7 to 1.4 times their measured conductivities, but Cr₂O₃ at 3.4 times.", "The strongest bonds set the cubic forces' share, which says little of a loosely held atom.", "The carriers' medians are weighted by the heat that each mode carries, and that of the free path needn't be the product of the other two. These medians follow whichever modes still carry the heat, so more scattering can raise them.", "Branches are counted from the lowest at each wavevector.", "The phonons' mesh has 225 wavevectors, and a listed mode's share of the heat is that of all its equivalent wavevectors together. The modes nearest Γ also stand for the longer waves that the mesh misses, so their shares, and those of the lowest frequencies, depend on the mesh. The four-phonon rates are sampled at random, so the lifetime and share of a mode that is scattered mostly that way can be far off.", "Tunnelling between branches is in the conductivity, and is left out of the shares of the heat and of the medians.", "The grains' walls are taken to scatter every phonon. The values by axis within one grain have the bulk crystal's tunnelling.", "An element's sites are numbered in the order in which the structure lists them.", "The heat capacity and the diffusivity too are the vibrations' alone.", "Wavevectors q are in the reciprocal axes of the conventional cell.", "The remaining notes are on the crystal's structure and ground state.", "In our tests on oxides, the gap in r²SCAN with a U missed measured ones by 0.5 eV on average, and was about as often too wide as too narrow.", "r²SCAN+U can choose the wrong magnetic order, or give one to a crystal that really has none."], "caution": "The crystal's structure or ground state is in some doubt; see the notes after the results.", "structure": {"cell": {"a": 5.04, "b": 8.133, "c": 7.991, "beta": 113.24}, "sites": [["Fe", "4e", 0.0895, 0.0398, 0.3252], ["As", "4e", 0.3491, 0.7022, 0.5744], ["O", "4e", 0.1339, 0.6256, 0.0242], ["O", "4e", 0.2353, 0.5781, 0.3923], ["O", "4e", 0.308, 0.2365, 0.3673], ["O", "4e", 0.3268, 0.6038, 0.7524]], "relaxed_in": "r²SCAN+U (U = 2.5 eV on Fe)", "starting_structure": "a measured one from the Crystallography Open Database"}, "values": {"conductivity_W_per_m_K": 4.3, "conductivity_by_axis_W_per_m_K": {"a": 4.6, "b": 3.5, "c": 5.6}, "principal_conductivities_W_per_m_K": [3.5, 3.8, 5.7], "isotopically_pure_conductivity_W_per_m_K": 4.4, "conductivity_in_100_nm_grains_W_per_m_K": 3.2, "conductivity_by_axis_within_one_100_nm_grain_W_per_m_K": {"a": 3.2, "b": 2.6, "c": 4.2}, "frequency_below_which_heat_is_carried_in_100_nm_grains_cm-1": {"50%": 68, "90%": 210}, "percent_of_heat_by_the_lowest_three_branches_in_100_nm_grains": 60, "lattice_thermal_diffusivity_mm2_per_s": 1.8, "isochoric_heat_capacity_MJ_per_m3_K": 2.39, "heat_carriers": {"median_free_path_nm": 29, "median_speed_km_per_s": 2.8, "median_lifetime_ps": 9.3, "percent_of_heat_capacity_that_carries_half_the_heat": 0.75}, "frequency_below_which_heat_is_carried_cm-1": {"50%": 58, "90%": 176}, "percent_of_heat_by_frequency_cm-1": {"0 to 50": 39, "50 to 100": 37, "100 to 150": 11, "150 to 200": 5, "200 to 250": 3, "250 to 300": 2, "over 300": 3}, "percent_of_heat_by_branch": {"1": 26, "2": 25, "3": 20, "4": 4, "5": 3, "6": 2, "7 to 72": 21}, "modes_that_carry_the_most_heat": [{"branch": 2, "at": "q = (1/9, 1/5, 0)", "equivalent_wavevectors": 4, "frequency_cm-1": 35, "speed_km_per_s": 2.9, "lifetime_ps": 41, "percent_of_heat": 3.4}, {"branch": 3, "at": "q = (0, 0, 1/5)", "equivalent_wavevectors": 2, "frequency_cm-1": 52, "speed_km_per_s": 6.2, "lifetime_ps": 15, "percent_of_heat": 3.3}, {"branch": 3, "at": "q = (1/9, 0, 0)", "equivalent_wavevectors": 2, "frequency_cm-1": 41, "speed_km_per_s": 4.9, "lifetime_ps": 24, "percent_of_heat": 2.9}, {"branch": 3, "at": "q = (1/9, 0, −1/5)", "equivalent_wavevectors": 2, "frequency_cm-1": 62, "speed_km_per_s": 6.0, "lifetime_ps": 13, "percent_of_heat": 2.7}, {"branch": 1, "at": "q = (0, 1/5, 0)", "equivalent_wavevectors": 2, "frequency_cm-1": 25, "speed_km_per_s": 3.0, "lifetime_ps": 48, "percent_of_heat": 2.5}, {"branch": 2, "at": "q = (1/9, 0, 0)", "equivalent_wavevectors": 2, "frequency_cm-1": 26, "speed_km_per_s": 3.2, "lifetime_ps": 46, "percent_of_heat": 2.5}, {"branch": 3, "at": "q = (0, 1/5, 0)", "equivalent_wavevectors": 2, "frequency_cm-1": 45, "speed_km_per_s": 4.8, "lifetime_ps": 18, "percent_of_heat": 2.3}, {"branch": 1, "at": "q = (0, 0, 1/5)", "equivalent_wavevectors": 2, "frequency_cm-1": 27, "speed_km_per_s": 3.0, "lifetime_ps": 40, "percent_of_heat": 2.2}], "heat_capacity_weighted_anharmonic_linewidth_percent_of_frequency": 2.3, "cubic_forces_at_classical_thermal_displacements_percent_of_harmonic": 15, "four_phonon_percent_of_heat_carrying_phonons_scattering": 16, "tunnelling_percent_of_conductivity": 11}, "ground_state": {"method": "r²SCAN+U", "program": "dft", "energy_above_hull_meV_per_atom": 0, "magnetic_order": "antiferromagnetic"}, "notes_on_the_results": {"notes": ["The direction of the lowest principal value lies along b.", "The conductivity would be 20% higher without four-phonon scattering, and unchanged in the relaxation-time approximation.", "Our own correction for the longest sound waves, which phono3py's mesh samples poorly, gives 16% of the conductivity.", "Tunnelling isn't calculated again for the mean values without four-phonon scattering, with one isotope of each element and in grains, but is held at 0.47 W/(m K).", "By the fitted force constants, the lowest optical mode at Γ is 84 cm⁻¹, with 60% of its kinetic energy on O (23% on O2 and 17% on O4) and 36% on As; and the lowest mode of the waves that double the cell, at q = (1/2, 1/2, 0), is 51 cm⁻¹, with 53% of its kinetic energy on O (20% on O2 and 13% on O4), 28% on As and 20% on Fe.", "A separate calculation of its harmonic spectrum, by frozen waves, found no imaginary mode at its own wavevectors.", "The remaining notes are on the crystal's structure and ground state.", "A non-collinear magnetic order, of which none was calculated, is likely to be lower."]}, "run_times": {"this_property": ["Drawing of randomly displaced supercells: 4 s on 4 vCPUs (AMD EPYC).", "r²SCAN+U single point, 74 runs (spin-polarised): from 17 s (72 atoms, 6 k-points) to 1.7 min (120 atoms, 2×2×2 k-mesh) on 16 vCPUs (AMD EPYC), summing to 48 min.", "PBEsol+U single point (24 atoms, 36 k-points, spin-polarised): 58 s on 4 vCPUs (AMD EPYC).", "PBEsol+U single point (24 atoms, 144 k-points, spin-polarised): 29 s on 16 vCPUs (AMD EPYC).", "PBEsol+U relaxation (24 atoms, 36 k-points, spin-polarised, 6 steps): 27 s on 16 vCPUs (AMD EPYC).", "PBEsol+U single point with band energies, 3 runs (24 atoms, 144 k-points, spin-polarised): from 33 s (bands at 18 k-points) to 63 s (bands at 89 k-points) on 16 vCPUs (AMD EPYC), summing to 2.2 min.", "PBEsol+U DFPT permittivity and Born charges with their ground state (24 atoms, 60 k-points, 96-point k-mesh for the field's response in a reduced basis, spin-polarised): 6.0 min on 16 vCPUs (AMD EPYC).", "phono3py and FourPhonon, phonon Boltzmann transport with three-phonon scattering and randomly sampled four-phonon processes, after a fit of force constants to given forces (24 atoms, 225 three-phonon q-points): 7.0 min on 16 vCPUs (Intel Xeon).", "Together these used 17 vCPU-hours."]}}